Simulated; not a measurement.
{"material": "Mg(0001) on Sc₂O₃(110) (bixbyite structure)", "family": "metal films on oxides and halides", "design": {"metal": "Mg(0001)", "substrate": "Sc2O3(110)"}, "interface": "Mg(0001) on Sc₂O₃(110) (bixbyite structure)", "metal_structure": "hcp", "model": "A clean film on a clean face, at 0 K. It is strained to a common cell with at least six of its atoms to a layer, and never to a smaller one or a multiple of that, even where the two lattices match, so it usually meets the face at many different sites. The work of adhesion is the work to part them, or twice the metal's surface energy if that is less. The contact angle follows from it by the Young–Dupré equation.", "method": "r²SCAN+rVV10 with PAW at 450 eV, in the DFT code. The learned potential PET-MAD searched for the face's reconstruction and the film's placing, and DFT relaxed the lowest that it found, with the ceramic's lower half held and the film's outer layers rigid. There is no dipole correction. Each material's crystal and surface energy, and an insulator's band edges, were calculated once beforehand, and aren't among this design's timed runs.", "check_against_measurements": {"summary": "The work of adhesion was compared with published wetting, mostly read at second hand (Harding 1970, Ogino 1973, Li 1992, Gladkikh 2015, and others). Nearly all is of liquid drops, whose works were divided by 0.78, the median ratio of the liquids' measured tensions to the calculated surface energies. On 46 pairs, changes were 0.73 J/m² off, against 0.84 for predicting none, but changes of substrate alone were no better than predicting none, and Fe, Co and Ni on silica came out about 1 J/m² too low. So the least change is supported only for a change of metal. A single contact angle, fitted to all pairs, does better, at 0.60. Pairs that reacted in the laboratory were left out, though some are allowed here, such as Ti on MgO. The angle was not scored, and the height and the barrier are unchecked. Three pairs that were found later, on Y₂O₃ and BaTiO₃, were missed by 0.4 to 0.6 J/m², and leave those figures nearly as they are. Only 16 of the listed crystals were compared, so the rest are unchecked, as are films of Sb, Bi and compounds.", "properties": {"work of adhesion": {"bar": "missed, with an error in a change of 0.73 J/m² where at most 0.45 was allowed, and 73% of signs right where 80% were needed", "least_change_taken_as_resolved": "0.8 J/m²"}}, "failed": {"a work of adhesion's change between two substrates": "an error in a change of 0.68 J/m², against a bar of 0.45 and 0.60 for predicting no change"}}, "caution": "Some of these results are doubtful; see the notes after them.", "work_of_adhesion_J_per_m2": 0.84, "work_to_part_J_per_m2": 0.84, "work_to_part_before_sides_relax_J_per_m2": 1.39, "work_to_part_by_PET_MAD_J_per_m2": 0.71, "contact_angle_degrees": 75, "metal_surface_energy_J_per_m2": 0.66, "ceramic_surface_energy_mean_of_both_faces_J_per_m2": 1.65, "first_layer_above_highest_ceramic_atom_angstrom": 2.0, "first_layer_to_nearest_ceramic_atom": {"Mg–Sc": {"least_angstrom": 3.07, "mean_angstrom": 3.27}, "Mg–O": {"least_angstrom": 2.0, "mean_angstrom": 2.88}}, "area_angstrom2": 136.2, "film_principal_strains": [0.0274, 0.0066], "angle_as_laid_between_film_shortest_in_plane_bond_and_face_shortest_repeat_degrees": 19.5, "k_mesh": [3, 2, 1], "electron_barrier_with_HSE06_edges_eV": 1.61, "ceramic_HSE06_gap_on_its_mesh_eV": 5.7, "barrier_range_over_the_middle_atoms_eV": 0.34, "barrier_definition": "The bulk's HSE06 conduction edge, lined up on the electrostatic potential at the slab's middle atoms, less the slab's r²SCAN+rVV10 Fermi level. The range is the span of those atoms' line-ups. That span is between single sites of a thin, relaxed slab, and isn't the mean's error. In 101 test designs the innermost atoms alone moved the mean by at most about 0.25 eV.", "bulk_HSE06_and_r2SCAN_edges_seconds_on_16_CPUs": 738, "structure_relaxed_by_PET_MAD": {"cell_angstrom": [[8.498, 0.0, 0.0], [2.833, 16.025, 0.0], [0.0, 0.0, 33.75]], "elements": ["Sc", "Sc", "O", "O", "O", "O", "O", "O", "Sc", "Sc", "Sc", "Sc", "O", "O", "O", "O", "O", "O", "Sc", "Sc", "O", "O", "Sc", "Sc", "O", "O", "O", "O", "Sc", "Sc", "Sc", "Sc", "O", "O", "O", "O", "Sc", "Sc", "O", "O", "Sc", "Sc", "O", "O", "O", "O", "O", "O", "Sc", "Sc", "Sc", "Sc", "O", "O", "O", "O", "O", "O", "Sc", "Sc", "O", "O", "Sc", "Sc", "O", "O", "O", "O", "Sc", "Sc", "Sc", "Sc", "O", "O", "O", "O", "Sc", "Sc", "O", "O", "Sc", "Sc", "O", "O", "O", "O", "O", "O", "Sc", "Sc", "Sc", "Sc", "O", "O", "O", "O", "O", "O", "Sc", "Sc", "O", "O", "Sc", "Sc", "O", "O", "O", "O", "Sc", "Sc", "Sc", "Sc", "O", "O", "O", "O", "Sc", "Sc", "O", "O", "Sc", "Sc", "O", "O", "O", "O", "O", "O", "Sc", "Sc", "Sc", "Sc", "O", "O", "O", "O", "O", "O", "Sc", "Sc", "O", "O", "Sc", "Sc", "O", "O", "O", "O", "Sc", "Sc", "Sc", "Sc", "O", "O", "O", "O", "Sc", "Sc", "O", "O", "Mg", "Mg", "Mg", "Mg", "Mg", "Mg", "Mg", "Mg", "Mg", "Mg", "Mg", "Mg", "Mg", "Mg", "Mg", "Mg", "Mg", "Mg", "Mg", "Mg", "Mg", "Mg", "Mg", "Mg", "Mg", "Mg", "Mg", "Mg", "Mg", "Mg", "Mg", "Mg", "Mg", "Mg", "Mg", "Mg", "Mg", "Mg", "Mg", "Mg", "Mg", "Mg", "Mg", "Mg", "Mg", "Mg", "Mg", "Mg", "Mg", "Mg", "Mg", "Mg", "Mg", "Mg", "Mg", "Mg", "Mg", "Mg", "Mg", "Mg"], "positions_angstrom": [[1.056, 5.086, 5.617], [6.721, 13.098, 5.617], [5.356, 1.201, 5.5], [2.523, 9.213, 5.5], [4.778, 6.732, 5.508], [10.444, 14.744, 5.508], [8.932, 7.026, 5.58], [6.099, 15.039, 5.58], [4.031, 2.662, 5.794], [9.697, 10.674, 5.794], [6.845, 6.725, 5.796], [4.013, 14.737, 5.796], [0.856, 0.672, 5.874], [6.522, 8.684, 5.874], [7.66, 4.728, 5.83], [4.827, 12.741, 5.83], [2.112, 3.327, 5.669], [7.778, 11.339, 5.669], [7.277, 0.722, 5.96], [4.444, 8.734, 5.96], [4.845, 3.979, 7.0], [10.511, 11.991, 7.0], [1.596, 7.855, 7.01], [7.261, 15.867, 7.01], [2.138, 5.746, 7.156], [7.804, 13.758, 7.156], [7.808, 2.316, 7.304], [4.976, 10.328, 7.304], [4.238, 5.977, 7.326], [9.903, 13.99, 7.326], [1.361, 2.012, 7.245], [7.027, 10.024, 7.245], [3.474, 1.665, 7.42], [9.14, 9.677, 7.42], [6.303, 6.198, 7.683], [3.47, 14.211, 7.683], [6.873, 4.112, 7.621], [4.04, 12.124, 7.621], [3.655, 7.965, 7.674], [9.321, 15.977, 7.674], [4.021, 3.147, 8.888], [9.687, 11.16, 8.888], [0.818, 0.73, 8.933], [6.483, 8.743, 8.933], [9.319, 7.304, 8.915], [6.487, 15.316, 8.915], [1.894, 3.238, 8.996], [7.559, 11.25, 8.996], [1.614, 5.288, 9.134], [7.28, 13.3, 9.134], [7.296, 1.279, 9.107], [4.464, 9.291, 9.107], [8.089, 4.862, 9.195], [5.256, 12.874, 9.195], [3.776, 5.174, 9.267], [9.442, 13.186, 9.267], [6.062, 3.002, 9.269], [3.229, 11.015, 9.269], [7.292, 6.878, 9.362], [4.459, 14.89, 9.362], [6.336, 0.096, 10.507], [3.503, 8.108, 10.507], [1.61, 1.864, 10.559], [7.275, 9.876, 10.559], [3.761, 2.042, 10.587], [9.427, 10.054, 10.587], [6.078, 5.863, 10.77], [3.245, 13.876, 10.77], [7.081, 16.023, 10.808], [9.914, 8.01, 10.808], [7.076, 4.009, 10.836], [4.243, 12.021, 10.836], [8.086, 2.149, 10.91], [5.254, 10.161, 10.91], [1.897, 5.97, 11.083], [7.562, 13.982, 11.083], [4.046, 6.153, 11.085], [9.712, 14.165, 11.085], [7.829, 7.912, 11.157], [4.996, 15.924, 11.157], [6.896, 1.158, 12.317], [4.048, 9.152, 12.298], [8.083, 4.986, 12.442], [5.243, 13.005, 12.438], [1.91, 2.797, 12.459], [7.559, 10.832, 12.417], [6.085, 3.128, 12.513], [3.238, 11.15, 12.5], [6.878, 6.712, 12.539], [4.061, 14.748, 12.548], [4.05, 2.713, 12.584], [9.708, 10.74, 12.526], [3.76, 4.769, 12.687], [9.432, 12.792, 12.699], [4.852, 0.724, 12.756], [2.007, 8.75, 12.733], [4.842, 7.291, 12.754], [10.516, 15.306, 12.758], [1.615, 4.861, 12.824], [7.284, 12.883, 12.787], [4.914, 16.008, 14.037], [7.695, 8.012, 13.988], [7.278, 3.857, 14.07], [4.408, 11.887, 14.043], [7.838, 1.779, 14.12], [4.953, 9.805, 14.098], [2.164, 6.331, 14.276], [7.838, 14.316, 14.27], [1.442, 2.024, 14.322], [7.043, 9.986, 14.238], [4.246, 5.997, 14.293], [9.929, 14.07, 14.29], [6.317, 5.67, 14.374], [3.49, 13.694, 14.377], [3.526, 2.24, 14.663], [9.138, 10.281, 14.554], [4.085, 0.169, 14.548], [9.704, 8.129, 14.49], [0.827, 4.023, 14.676], [6.461, 11.995, 14.62], [6.849, 7.123, 15.775], [4.08, 15.15, 15.796], [3.644, 4.741, 16.017], [9.292, 12.808, 16.125], [6.456, 3.27, 15.946], [3.573, 11.326, 15.959], [4.714, 7.27, 15.919], [10.444, 15.285, 15.938], [7.31, 1.302, 16.118], [4.414, 9.288, 16.054], [1.631, 5.28, 16.123], [7.243, 13.192, 15.978], [5.258, 0.879, 16.213], [2.355, 8.914, 16.136], [0.985, 1.189, 16.249], [6.591, 9.203, 16.19], [8.912, 7.025, 16.241], [6.188, 14.943, 16.306], [4.446, 2.858, 16.5], [10.053, 10.879, 16.203], [9.259, 4.049, 17.475], [6.375, 12.062, 17.454], [4.517, 5.888, 17.513], [10.263, 13.938, 17.545], [6.577, 6.004, 17.406], [3.787, 13.964, 17.385], [3.323, 1.688, 18.025], [8.938, 10.07, 17.736], [7.146, 4.102, 17.692], [4.33, 12.08, 17.734], [7.169, 15.949, 17.718], [9.84, 8.053, 17.658], [2.554, 6.493, 17.98], [8.701, 14.829, 18.406], [7.622, 2.013, 18.113], [4.697, 9.975, 18.043], [1.233, 2.194, 17.959], [6.822, 10.187, 17.896], [5.064, 3.989, 18.213], [2.357, 12.182, 18.716], [4.917, 4.235, 20.196], [1.597, 3.376, 20.879], [7.27, 2.026, 20.1], [5.617, 7.278, 20.636], [2.532, 6.426, 20.028], [7.926, 5.358, 20.712], [6.631, 10.797, 20.929], [3.954, 9.539, 19.858], [8.574, 8.37, 20.7], [6.043, 13.887, 20.625], [3.09, 12.876, 20.52], [9.488, 10.953, 19.47], [6.475, 17.402, 20.199], [3.783, 15.955, 20.639], [8.936, 15.124, 20.362], [5.863, 5.715, 23.165], [2.879, 4.839, 23.07], [8.212, 3.594, 23.199], [6.424, 8.914, 23.184], [3.343, 8.006, 22.882], [8.902, 6.822, 23.216], [6.937, 12.383, 23.288], [4.004, 11.13, 22.899], [9.398, 10.257, 22.93], [7.375, 15.476, 23.035], [4.377, 14.339, 23.19], [9.873, 13.347, 22.981], [5.182, 2.554, 22.83], [4.992, 17.523, 23.158], [10.42, 16.491, 23.026], [4.609, 4.363, 25.688], [1.588, 3.294, 25.688], [7.064, 2.226, 25.688], [5.176, 7.568, 25.688], [2.154, 6.499, 25.688], [7.631, 5.431, 25.688], [5.742, 10.773, 25.688], [2.721, 9.704, 25.688], [8.198, 8.636, 25.688], [6.309, 13.978, 25.688], [3.287, 12.909, 25.688], [8.764, 11.841, 25.688], [6.876, 17.182, 25.688], [3.854, 16.114, 25.688], [9.331, 15.046, 25.688], [5.805, 5.787, 28.25], [2.784, 4.719, 28.25], [8.26, 3.65, 28.25], [6.372, 8.992, 28.25], [3.35, 7.924, 28.25], [8.827, 6.855, 28.25], [6.938, 12.197, 28.25], [3.917, 11.129, 28.25], [9.394, 10.06, 28.25], [7.505, 15.402, 28.25], [4.483, 14.334, 28.25], [9.96, 13.265, 28.25], [5.239, 2.582, 28.25], [5.05, 17.538, 28.25], [10.527, 16.47, 28.25]]}, "structure_relaxed_by_DFT": {"cell_angstrom": [[8.498, 0.0, 0.0], [2.833, 16.025, 0.0], [0.0, 0.0, 33.75]], "elements": ["Sc", "Sc", "O", "O", "O", "O", "O", "O", "Sc", "Sc", "Sc", "Sc", "O", "O", "O", "O", "O", "O", "Sc", "Sc", "O", "O", "Sc", "Sc", "O", "O", "O", "O", "Sc", "Sc", "Sc", "Sc", "O", "O", "O", "O", "Sc", "Sc", "O", "O", "Sc", "Sc", "O", "O", "O", "O", "O", "O", "Sc", "Sc", "Sc", "Sc", "O", "O", "O", "O", "O", "O", "Sc", "Sc", "O", "O", "Sc", "Sc", "O", "O", "O", "O", "Sc", "Sc", "Sc", "Sc", "O", "O", "O", "O", "Sc", "Sc", "O", "O", "Sc", "Sc", "O", "O", "O", "O", "O", "O", "Sc", "Sc", "Sc", "Sc", "O", "O", "O", "O", "O", "O", "Sc", "Sc", "O", "O", "Sc", "Sc", "O", "O", "O", "O", "Sc", "Sc", "Sc", "Sc", "O", "O", "O", "O", "Sc", "Sc", "O", "O", "Sc", "Sc", "O", "O", "O", "O", "O", "O", "Sc", "Sc", "Sc", "Sc", "O", "O", "O", "O", "O", "O", "Sc", "Sc", "O", "O", "Sc", "Sc", "O", "O", "O", "O", "Sc", "Sc", "Sc", "Sc", "O", "O", "O", "O", "Sc", "Sc", "O", "O", "Mg", "Mg", "Mg", "Mg", "Mg", "Mg", "Mg", "Mg", "Mg", "Mg", "Mg", "Mg", "Mg", "Mg", "Mg", "Mg", "Mg", "Mg", "Mg", "Mg", "Mg", "Mg", "Mg", "Mg", "Mg", "Mg", "Mg", "Mg", "Mg", "Mg", "Mg", "Mg", "Mg", "Mg", "Mg", "Mg", "Mg", "Mg", "Mg", "Mg", "Mg", "Mg", "Mg", "Mg", "Mg", "Mg", "Mg", "Mg", "Mg", "Mg", "Mg", "Mg", "Mg", "Mg", "Mg", "Mg", "Mg", "Mg", "Mg", "Mg"], "positions_angstrom": [[1.056, 5.086, 5.617], [6.721, 13.098, 5.617], [5.356, 1.201, 5.5], [2.523, 9.213, 5.5], [4.778, 6.732, 5.508], [10.444, 14.744, 5.508], [8.932, 7.026, 5.58], [6.099, 15.039, 5.58], [4.031, 2.662, 5.794], [9.697, 10.674, 5.794], [6.845, 6.725, 5.796], [4.013, 14.737, 5.796], [0.856, 0.672, 5.874], [6.522, 8.684, 5.874], [7.66, 4.728, 5.83], [4.827, 12.741, 5.83], [2.112, 3.327, 5.669], [7.778, 11.339, 5.669], [7.277, 0.722, 5.96], [4.444, 8.734, 5.96], [4.845, 3.979, 7.0], [10.511, 11.991, 7.0], [1.596, 7.855, 7.01], [7.261, 15.867, 7.01], [2.138, 5.746, 7.156], [7.804, 13.758, 7.156], [7.808, 2.316, 7.304], [4.976, 10.328, 7.304], [4.238, 5.977, 7.326], [9.903, 13.99, 7.326], [1.361, 2.012, 7.245], [7.027, 10.024, 7.245], [3.474, 1.665, 7.42], [9.14, 9.677, 7.42], [6.303, 6.198, 7.683], [3.47, 14.211, 7.683], [6.873, 4.112, 7.621], [4.04, 12.124, 7.621], [3.655, 7.965, 7.674], [9.321, 15.977, 7.674], [4.021, 3.147, 8.888], [9.687, 11.16, 8.888], [0.818, 0.73, 8.933], [6.483, 8.743, 8.933], [9.319, 7.304, 8.915], [6.487, 15.316, 8.915], [1.894, 3.238, 8.996], [7.559, 11.25, 8.996], [1.614, 5.288, 9.134], [7.28, 13.3, 9.134], [7.296, 1.279, 9.107], [4.464, 9.291, 9.107], [8.089, 4.862, 9.195], [5.256, 12.874, 9.195], [3.776, 5.174, 9.267], [9.442, 13.186, 9.267], [6.062, 3.002, 9.269], [3.229, 11.015, 9.269], [7.292, 6.878, 9.362], [4.459, 14.89, 9.362], [6.336, 0.096, 10.507], [3.503, 8.108, 10.507], [1.61, 1.864, 10.559], [7.275, 9.876, 10.559], [3.761, 2.042, 10.587], [9.427, 10.054, 10.587], [6.078, 5.863, 10.77], [3.245, 13.876, 10.77], [7.081, 16.023, 10.808], [9.914, 8.01, 10.808], [7.076, 4.009, 10.836], [4.243, 12.021, 10.836], [8.086, 2.149, 10.91], [5.254, 10.161, 10.91], [1.897, 5.97, 11.083], [7.562, 13.982, 11.083], [4.046, 6.153, 11.085], [9.712, 14.165, 11.085], [7.829, 7.912, 11.157], [4.996, 15.924, 11.157], [6.874, 1.155, 12.314], [4.04, 9.164, 12.311], [8.084, 5.003, 12.401], [5.26, 13.011, 12.411], [1.891, 2.818, 12.402], [7.556, 10.841, 12.409], [6.066, 3.143, 12.47], [3.237, 11.164, 12.479], [6.869, 6.722, 12.556], [4.046, 14.741, 12.56], [4.036, 2.722, 12.574], [9.705, 10.743, 12.564], [3.758, 4.777, 12.661], [9.429, 12.794, 12.67], [4.845, 0.72, 12.721], [2.01, 8.749, 12.717], [4.835, 7.298, 12.732], [10.511, 15.307, 12.731], [1.608, 4.868, 12.83], [7.287, 12.896, 12.844], [4.872, 16.026, 13.978], [7.683, 8.035, 13.956], [7.279, 3.861, 14.046], [4.455, 11.894, 14.044], [7.823, 1.787, 14.04], [4.988, 9.815, 14.049], [2.148, 6.352, 14.24], [7.841, 14.355, 14.27], [1.41, 2.018, 14.282], [7.07, 10.035, 14.275], [4.223, 6.01, 14.29], [9.914, 14.05, 14.29], [6.308, 5.676, 14.339], [3.489, 13.689, 14.347], [3.498, 2.251, 14.556], [9.163, 10.276, 14.564], [4.046, 0.164, 14.53], [9.686, 8.16, 14.501], [0.817, 4.019, 14.62], [6.498, 12.048, 14.657], [6.824, 7.133, 15.759], [4.031, 15.161, 15.772], [3.627, 4.763, 15.93], [9.329, 12.771, 15.973], [6.458, 3.278, 15.863], [3.61, 11.302, 15.884], [4.692, 7.274, 15.89], [10.397, 15.277, 15.901], [7.265, 1.297, 16.056], [4.417, 9.29, 16.024], [1.611, 5.303, 16.115], [7.306, 13.312, 16.131], [5.233, 0.877, 16.137], [2.366, 8.905, 16.131], [0.893, 1.194, 16.158], [6.569, 9.204, 16.161], [8.882, 7.037, 16.19], [6.098, 15.012, 16.232], [4.4, 2.877, 16.375], [10.096, 10.899, 16.303], [9.169, 4.052, 17.366], [6.352, 12.061, 17.411], [4.496, 5.866, 17.49], [10.206, 13.899, 17.482], [6.543, 5.974, 17.341], [3.753, 13.951, 17.334], [3.172, 1.813, 17.595], [8.872, 9.975, 17.695], [7.092, 4.066, 17.649], [4.302, 12.07, 17.666], [7.038, 16.058, 17.66], [9.826, 8.031, 17.624], [2.484, 6.398, 17.888], [8.312, 14.468, 17.995], [7.544, 1.97, 18.017], [4.69, 9.953, 18.001], [1.197, 2.215, 17.864], [6.79, 10.198, 17.872], [5.017, 3.959, 18.121], [2.238, 11.978, 18.34], [4.664, 3.962, 20.093], [1.527, 3.014, 20.86], [7.042, 1.771, 19.952], [5.426, 7.083, 20.605], [2.354, 6.257, 19.957], [7.732, 5.064, 20.732], [6.626, 10.603, 20.922], [3.885, 9.45, 19.773], [8.394, 8.17, 20.6], [5.943, 13.651, 20.594], [2.944, 12.799, 20.376], [9.498, 10.784, 19.448], [6.665, 16.951, 20.687], [3.684, 15.794, 20.464], [8.788, 14.764, 20.061], [5.808, 5.572, 23.137], [2.82, 4.654, 22.986], [8.209, 3.421, 23.192], [6.347, 8.724, 23.144], [3.301, 7.824, 22.932], [8.868, 6.648, 23.13], [6.895, 12.191, 23.258], [3.933, 11.001, 22.841], [9.34, 10.008, 22.925], [7.431, 15.239, 23.08], [4.35, 14.21, 23.116], [9.839, 13.171, 22.956], [5.206, 2.435, 22.971], [4.986, 17.319, 23.205], [10.415, 16.335, 22.975], [4.581, 4.204, 25.597], [1.559, 3.136, 25.597], [7.036, 2.068, 25.597], [5.148, 7.409, 25.597], [2.126, 6.341, 25.597], [7.602, 5.272, 25.597], [5.714, 10.614, 25.597], [2.692, 9.546, 25.597], [8.169, 8.477, 25.597], [6.281, 13.819, 25.597], [3.259, 12.751, 25.597], [8.736, 11.682, 25.597], [6.847, 17.024, 25.597], [3.826, 15.956, 25.597], [9.302, 14.887, 25.597], [5.777, 5.629, 28.16], [2.755, 4.56, 28.16], [8.232, 3.492, 28.16], [6.344, 8.834, 28.16], [3.322, 7.765, 28.16], [8.799, 6.697, 28.16], [6.91, 12.038, 28.16], [3.888, 10.97, 28.16], [9.365, 9.902, 28.16], [7.477, 15.243, 28.16], [4.455, 14.175, 28.16], [9.932, 13.107, 28.16], [5.21, 2.424, 28.16], [5.022, 17.38, 28.16], [10.498, 16.312, 28.16]]}, "notes_on_the_results": {"warnings": ["The first layer's atoms have moved sideways against one another by 0.5 Å in rms, so that layer has turned or rearranged under the rest of the film, and the results are for that structure. In PET-MAD this placing takes 0.71 J/m² to part, against a median of 0.82 for all 16.", "The ceramic's highest atom, from which the height is taken, is one O that stands 0.28 Å higher than the top of the bare face. It needn't have risen alone."]}, "run_times": ["search of a film's placings with PET-MAD (220 atoms): 343 s on 16 vCPUs (Intel Xeon).", "r²SCAN+rVV10 relaxation of a slab, 5 runs (60 to 220 atoms): 35 to 1,566 s each on 16 vCPUs (AMD EPYC, Intel Xeon).", "r²SCAN+rVV10 levels of a slab (220 atoms): 199 s on 16 vCPUs (AMD EPYC)."]}